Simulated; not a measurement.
{"formula": "La3BO3N2", "space_group": "Pnma", "property": "point defect", "of": {"defect": "S on N's site", "site": ["N", "4c", 0.2329, 0.25, 0.5319]}, "method": {"name": "HSE06 supercell at one k-point, with the atoms held where r²SCAN left them after a search in PBEsol, and corrected for its size", "program": "VASP 6.6.1, with our DFT code for the band gap and the permittivities, and pydefect 0.10.1 for the correction"}, "notes": ["Only the nearest neighbours are listed, so longer bonds may be left out.", "A shallow level's depth isn't the hybrid's own, since the model takes its mass and permittivity from the study in r²SCAN.", "The remaining notes are on the crystal's structure and ground state.", "The gap in r²SCAN is typically 20 to 30% too narrow, by our tests."], "caution": "Some of these results are doubtful; see the notes after them.", "structure": {"cell": {"a": 12.721, "b": 3.706, "c": 11.029}, "sites": [["La", "4c", 0.1146, 0.25, 0.1101], ["La", "4c", 0.1275, 0.25, 0.7253], ["La", "4c", 0.3844, 0.25, 0.9172], ["B", "4c", 0.2902, 0.25, 0.4181], ["O", "4c", 0.4032, 0.25, 0.4211], ["O", "4c", 0.4464, 0.25, 0.7102], ["O", "4c", 0.4668, 0.25, 0.1102], ["N", "4c", 0.2329, 0.25, 0.5319], ["N", "4c", 0.2384, 0.25, 0.3002]], "relaxed_in": "r²SCAN", "starting_structure": "a calculated one from the Materials Project"}, "values": {"host_band_gap_eV": 2.15, "stable_charges": [1, 0], "transition_levels": [{"charges": "+1/0", "above_valence_band_eV": 2.13, "below_conduction_band_eV": 0.01, "kind": "shallow donor"}]}, "ground_state": {"method": "r²SCAN", "program": "our DFT code", "energy_above_hull_meV_per_atom": 7, "magnetic_order": "none"}, "notes_on_the_results": {"notes": ["Charges from +1 to −1 were calculated, in a supercell of 108 atoms whose images lie 11.0 Å apart. There, at one mean-value k-point, away from Γ, VASP relaxed ten defect structures with PBEsol, and then, with r²SCAN, the best at each charge that the defect held. A relaxation stops, often at its first step in the second functional, once it is predicted to gain under 4 meV more in the first or 8 meV in the second, and that gain is counted. One that runs out of steps may have up to 50 meV left. The size correction (after Kumagai and Oba) uses a static permittivity of 23 to 28 by axis. Of two sites it is on the one that is lowest at a charge of +1, by 0.02 eV in PBEsol. Its other charges were started only there, and on another site its levels may differ.", "VASP then ran HSE06 on two of the defect's structures and on the perfect cell, with the atoms held. Those are the states that were stable in r²SCAN or might become so, and the hybrid hasn't tested any other charge. The valence-band top is the perfect cell's highest level, moved by r²SCAN's step from its k-point to the true top, and the gap of 2.1 eV is HSE06's by our DFT code.", "As the Fermi level rises through the gap, the defect's charge goes from +1 to 0. (+1/0) is shallow: no deeper state of its electron was found, and a hydrogen-like model with a calculated band mass of 0.65 free-electron masses binds it by roughly 0.015 eV. No negative state was found to be stable in the gap.", "Counting from the valence-band top, the study from r²SCAN's energies, in the same gap, has (+1/0) shallow, about 0.015 eV from the conduction-band bottom by a hydrogen-like model.", "At a charge of +1, it has 1 B at 1.87 Å and 1 La at 2.73 Å, where N had 1 B at 1.45 Å and 1 La at 2.52 Å.", "In HSE06 some of the charge is in a band at a charge of 0, so that state is left out.", "Much of the conduction-band bottom lies on La, whose 4f levels r²SCAN misplaces, so the defect's levels are less sure than usual. At a charge of −1 the extra electrons spread widely from each of the search's usual starting structures that settled in PBEsol, whose conduction band lies too low. So three distorted starting structures were relaxed again at a k-point where that band lies 0.65 eV higher. None gave a settled structure with those electrons localised in the gap. A DX centre isn't ruled out.", "These further numbers aren't settled. A state at a charge of 0 isn't counted, since some of the charge is in a band. If it is counted, then by HSE06's own states, at +1 and 0, (+1/0) lies 0.14 eV inside the conduction band. The energy of so spread an electron depends on the cell. At its one k-point, the perfect crystal's lowest empty level lies 0.34 eV above the conduction-band bottom, and the electron gains up to 0.08 eV by exchange with itself."], "on_the_method": {"known_error": "Twenty donors' levels were 0.13 eV from measured ones on average, but the eight deeper than 0.1 eV were 0.3 off and the worst 1.2."}}, "run_times": {"this_property": ["Our DFT code, r²SCAN single point (36 atoms, 20 k-points): 28 s on 4 vCPUs (AMD EPYC).", "Our DFT code, HSE06 single point (36 atoms, 32 k-points): 4.6 min on 32 vCPUs (AMD EPYC).", "Our DFT code, r²SCAN single point with band energies (36 atoms, 48 k-points, bands at 4 k-points): 15 s on 16 vCPUs (AMD EPYC).", "Our DFT code, r²SCAN DFPT Γ-point phonons, permittivity and Born charges with their ground state (36 atoms, 60 k-points, further k-points of its own for the field's response): 5.7 min on 16 vCPUs (AMD EPYC).", "pydefect, finite-size charge corrections, 10 runs: 3 to 6 s each on 4 vCPUs, summing to 40 s.", "Its runs, timed or not, include those on the perfect crystal, and the semilocal search for the defect's structures."]}}